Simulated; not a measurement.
{"formula": "Rb2RuBr4Cl2", "space_group": "C2/m", "property": "magnetic ground state among collinear orders", "method": {"name": "r²SCAN+rVV10", "program": "dft", "known_error": "On insulators without a U in our tests, it told rightly whether a magnet has a net moment or is an antiferromagnet in 124 of 135, missed measured ordered moments by 0.4 μB on average, and gave an order to 9 of 22 that really have none. Its competing phases and elements may have used any of our builds. Put on one zero, their energies agreed within 0.13 meV per atom in nine of ten, but about one magnetic run in fifty ended in another state."}, "notes": ["The moments are spins alone, and a site's is that within a sphere whose radius is about 0.4 of its atom's shortest bond. That holds only a third to three quarters of a 4d or 5d ion's spin.", "Without a U, the gap in r²SCAN+rVV10 of a compound with moments on an open d shell can be several times too narrow."], "caution": "Some of these results are doubtful; see the notes after them.", "structure": {"cell": {"a": 12.235, "b": 7.247, "c": 6.101, "beta": 100.61}, "sites": [["Rb", "4i", 0.3515, 0, 0.2254], ["Ru", "2a", 0, 0, 0], ["Br", "8j", 0.104, 0.2454, 0.2464], ["Cl", "4i", 0.1363, 0, 0.7876]], "relaxed_in": "r²SCAN+rVV10", "starting_structure": "a calculated one from the Alexandria database"}, "values": {"magnetic_order": "antiferromagnetic", "kind_of_order_is_decided_in_this_method": true, "net_moment_μB_per_formula_unit": 0.0, "site_moments_μB": {"Ru": [1.32, -1.32], "Cl": [0.1, -0.1]}, "list_of_orders": [{"order": "the ground state's order (spins opposed in all of the Ru–Ru pairs at 6.10 Å and all at 7.11 Å)", "energy_meV_per_magnetic_atom": -14.0}, {"order": "spins opposed in all of the Ru–Ru pairs at 6.10 Å and half at 7.11 Å", "energy_meV_per_magnetic_atom": -11.2}, {"order": "spins opposed in none of the Ru–Ru pairs at 6.10 Å and all at 7.11 Å", "energy_meV_per_magnetic_atom": -7.8}, {"order": "spins opposed in all of the Ru–Ru pairs at 6.10 Å and none at 7.11 Å", "energy_meV_per_magnetic_atom": -7.4}, {"order": "parallel spins", "energy_meV_per_magnetic_atom": 0}]}, "ground_state": {"method": "r²SCAN+rVV10", "program": "dft", "energy_above_hull_meV_per_atom": 33}, "notes_on_the_results": {"notes": ["By their coarse meshes of k-points, the list's energies can be several meV off.", "Spins are opposed in all of the Ru–Ru pairs at 6.10 Å and in all at 7.11 Å. With its spins parallel, the net moment is 2.00 μB per formula unit, which counts the spin outside the spheres too.", "This is the lowest state found from 11 collinear starts. The list's distances and energies, per Ru, are from rougher runs with fewer k-points, on the structure relaxed from parallel spins. With the full k-points, and relaxed only where that promised a gain, this state lies 14.2 meV per Ru below parallel spins. Relaxing this order promised next to no gain, so its structure is the one to which the parallel start relaxed. The list leaves out further states, from −4.4 up.", "The ground state leaves out spin–orbit coupling, which is strong on Ru, and can change or remove the moments, and with them the order and any gap."]}}